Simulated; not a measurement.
{"formula": "La3Ga5", "space_group": "Cmcm", "property": "relaxed structure and formation energy", "method": {"name": "r²SCAN", "program": "dft", "known_error": "On alloys and other crystals with few anions or none in our tests, it missed measured formation enthalpies by 0.05 eV per atom and volumes by 1.5% on average. Its competing phases and elements may have used any of our builds. Put on one zero, their energies agreed within 0.13 meV per atom in nine of ten, but about one magnetic run in fifty ended in another state."}, "notes": ["A learned potential took the relaxation's first steps, and DFT finished it. No distortion of lower symmetry was looked for, except any that an order of spins or orbitals brings, so the crystal may be unstable against one.", "The hull is built from a list of measured and predicted phases of these elements, in the same method. Most of those were relaxed by a learned potential and then loosely by DFT, which in a few left the potential's cell as it was.", "The states at the Fermi level are averaged over about 0.1 eV.", "A label such as La1 counts that element's sites, in the structure's order.", "The formation energy is relative to double hcp La and α-Ga."], "caution": "Some of these results are doubtful; see the notes after them.", "values": {"formation_energy_eV_per_atom": -0.73, "energy_above_hull_meV_per_atom": 57, "cohesive_energy_eV_per_atom": 3.98, "band_gap_eV": 0.0, "states_at_fermi_level_per_eV_per_atom": 0.53, "unenhanced_sommerfeld_coefficient_mJ_per_K2_per_mol_of_atoms": 1.25, "density_g_per_cm3": 6.37, "volume_Å3_per_atom": 24.93, "magnetic_order": "none", "dimensions_of_bonding": 3, "is_polar": false, "nearest_neighbours_Å": {"Ga–Ga": 2.6, "La–Ga": 3.17}, "neighbours": {"La1": "7 Ga at 3.17 to 3.33 Å and 4 La at 4.01 Å [2 more Ga at 3.75 Å]", "La2": "10 Ga at 3.20 to 3.51 Å and 2 La at 4.01 Å", "Ga1": "4 Ga (2 at 2.67 and 2 at 2.79 Å) and 5 La (1 at 3.17 and 4 at 3.20 Å)", "Ga2": "3 Ga (2 at 2.60 and 1 at 2.67 Å) and 6 La at 3.20 to 3.51 Å [1 more Ga at 3.21 Å]", "Ga3": "3 Ga (2 at 2.60 and 1 at 2.79 Å) and 5 La (1 at 3.19, 2 at 3.20 and 2 at 3.24 Å)"}, "lowest_mixture_of_other_formulas": [{"formula": "La2Ga3", "space_group": "Cmcm", "share_of_atoms": 0.625, "formation_energy_eV_per_atom": -0.768, "structure_is_from": "Alexandria"}, {"formula": "LaGa2", "space_group": "P6/mmm", "share_of_atoms": 0.375, "formation_energy_eV_per_atom": -0.819, "structure_is_from": "the Materials Project"}], "energy_above_that_mixture_meV_per_atom": 57}, "structure": {"cell": {"a": 10.162, "b": 8.222, "c": 9.547}, "sites": [["La", "4c", 0, 0.1499, 0.25], ["La", "8e", 0.2926, 0, 0], ["Ga", "4c", 0, 0.5351, 0.25], ["Ga", "8f", 0, 0.205, 0.5819], ["Ga", "8g", 0.2005, 0.7663, 0.25]], "relaxed_in": "r²SCAN", "before_relaxation": {"source": "a guess, made by putting other elements into another crystal's structure, and relaxing or resizing it with learned potentials", "space_group": "Cmcm", "cell": {"a": 10.112, "b": 8.159, "c": 9.671}, "sites": [["La", "4c", 0, 0.1495, 0.25], ["La", "8e", 0.294, 0, 0], ["Ga", "4c", 0, 0.5405, 0.25], ["Ga", "8f", 0, 0.2, 0.5741], ["Ga", "8g", 0.193, 0.7709, 0.25]]}}, "notes_on_the_results": {"notes": ["Learned potentials relaxed some other structures of this formula and put them higher, and DFT didn't calculate them, so one may still be lower. The nearest is in space group Pnma, and is estimated to lie about 10 meV per atom higher.", "The relaxed crystal is itself among the listed phases, one built by analogy with a form of La₃Tl₅.", "No lower state came from starting with parallel or opposed spins."]}, "run_times": {"relaxation_and_ground_state": ["The learned potential PET-MAD, first guess at the structure, which DFT may not use (16 atoms): 13 s on 4 vCPUs (AMD EPYC).", "r²SCAN single point, 2 runs (16 atoms): 17 s (96 k-points, light settings) and 36 s (32 k-points, spin-polarised) on 4 vCPUs (AMD EPYC).", "r²SCAN single point, 9 runs: from 11 s to 24 s (both of those: 16 atoms, 96 k-points, spin-polarised, light settings) on 16 vCPUs (AMD EPYC), summing to 2.5 min.", "r²SCAN relaxation (16 atoms, 108 k-points, 5 steps): 14 s on 16 vCPUs (AMD EPYC).", "r²SCAN single point with band energies (16 atoms, 128 k-points, bands at 103 k-points): 26 s on 16 vCPUs (AMD EPYC).", "Together these used 56 vCPU-minutes."]}}